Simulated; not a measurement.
{"formula": "Li2RuO4", "space_group": "P4_122", "property": "Mössbauer parameters", "of": {"nucleus": "99Ru"}, "method": {"name": "r²SCAN", "program": "dft", "known_error": "In our tests its isomer shifts missed 11 measured ones by 0.06 mm/s on average, of a range of 1.9."}, "notes": ["The parameters are for atoms at rest. Velocities are for the γ ray of 89.4 keV. The coupling is eQVzz, for the excited level's tabulated quadrupole moment Q of +231 mb (Stone, IAEA, INDC(NDS)-0833, 2021).", "The hyperfine field rests on the calculated magnetic order, leaves out its orbital and dipolar parts, which can be as large, and isn't given as a value. In our tests on two oxides, with parallel spins, it was 0.9 and 2.9 times the measured one.", "The isomer shift is against Ru metal, from the density at the nucleus by a straight line that is fitted to the measured shifts of 11 sites. Four of those are complex ions, which we calculated in salts of our own choice. We haven't compared this nucleus's calculated couplings with measured ones.", "The gradients are those of the magnetic state, whose order, uneven filling of the orbitals or slight distortion can give a site a gradient or an asymmetry that the structure's symmetry forbids.", "The gradient at Ru depends on how its open d shell is filled, which spin–orbit coupling, left out here, can change. In our tests on four salts of Fe with nearly degenerate d orbitals, the splittings were mostly 1.6 to 3 times too large.", "The remaining notes are on the crystal's structure and ground state.", "Without a U, r²SCAN can turn an insulating oxide or halide with moments into a metal.", "r²SCAN can give a metal moments that are too large, or that the real one lacks, and can choose the wrong order."], "caution": "The crystal's structure or ground state is in some doubt; see the notes after the results.", "structure": {"cell": {"a": 5.953, "c": 8.187}, "sites": [["Li", "4a", 0, 0.2354, 0], ["Li", "4c", 0.2585, 0.2585, 0.375], ["Ru", "4b", 0.5, 0.2238, 0], ["O", "8d", 0.0291, 0.2693, 0.7399], ["O", "8d", 0.2714, 0.4816, 0.9801]], "relaxed_in": "r²SCAN", "starting_structure": "a calculated one from the Alexandria database"}, "values": {"sites": {"Ru": {"isomer_shift_mm_per_s": 0.34, "quadrupole_coupling_mm_per_s": -0.7, "Vzz_1e21_V_per_m2": -9.06, "asymmetry": 0.46, "Vzz_axis": "at 57° to its shortest bond (to O)", "contact_hyperfine_field_T": null}}}, "ground_state": {"method": "r²SCAN", "program": "dft", "energy_above_hull_meV_per_atom": 44, "magnetic_order": "ferromagnetic"}, "notes_on_the_results": {"notes": ["At Ru the calculation gives a contact hyperfine field of −30.4 T, counted as positive along the crystal's net spin moment.", "By Löwdin's projections, Ru's d orbitals hold 5.92 electrons, and dxy + dx²−y² − (dxz + dyz)/2 − dz² is −0.13, with z along the axis of Vzz. These counts move charge from anions to cations, so they compare only between sites with like neighbours, and to about 0.03 electron. A positive imbalance makes Vzz more positive, but uneven p orbitals, which aren't counted, often outweigh it.", "The remaining notes are on the crystal's structure and ground state.", "The ground state leaves out spin–orbit coupling, which is strong on Ru, and can change or remove the moments, and with them the order and any gap."]}, "run_times": {"this_property": ["r²SCAN single point with electric field gradients, 2 runs (28 atoms, spin-polarised): 52 s (245 k-points) and 68 s (360 k-points) on 16 vCPUs (Intel Xeon).", "r²SCAN single point (28 atoms, 294 k-points, spin-polarised): 99 s on 16 vCPUs (Intel Xeon).", "Together these used 58 vCPU-minutes."]}}